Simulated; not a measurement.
{"formula": "SrAuSn", "space_group": "Pnma", "property": "Mössbauer parameters", "of": {"nucleus": "197Au"}, "method": {"name": "r²SCAN", "program": "dft", "known_error": "Those of linear gold(I) were 11 to 38% too small, and those of square-planar gold(III) up to 1.9 mm/s off, most of all where the measured one is near zero."}, "notes": ["Spin–orbit coupling is left out, which can move the gradients at and beside Au and Sn. In our tests it moved some heavy elements' by next to nothing, and Bi's in Bi₂Se₃ by over half.", "The line was fitted to shifts from −1.47 to +2.45 mm/s, so one outside that range may be further off."], "values": {"sites": {"Au1": {"isomer_shift_mm_per_s": null, "quadrupole_splitting_mm_per_s": 4.18, "Vzz_1e21_V_per_m2": 39.5, "asymmetry": 0.01, "Vzz_axis": "at 86° to its shortest bond (to Sn)"}, "Au2": {"isomer_shift_mm_per_s": null, "quadrupole_splitting_mm_per_s": 4.67, "Vzz_1e21_V_per_m2": 44.0, "asymmetry": 0.08, "Vzz_axis": "at 89° to its shortest bond (to Sn)"}, "Au3": {"isomer_shift_mm_per_s": null, "quadrupole_splitting_mm_per_s": 1.83, "Vzz_1e21_V_per_m2": 17.0, "asymmetry": 0.31, "Vzz_axis": "at 86° to its shortest bond (to Sn)"}}}, "structure": {"cell": {"a": 23.676, "b": 4.844, "c": 8.315}, "sites": [["Sr", "4c", 0.0024, 0.25, 0.2139], ["Sr", "4c", 0.1661, 0.25, 0.2927], ["Sr", "4c", 0.3333, 0.25, 0.2082], ["Au", "4c", 0.0927, 0.25, 0.9146], ["Au", "4c", 0.2401, 0.25, 0.9138], ["Au", "4c", 0.4327, 0.25, 0.9158], ["Sn", "4c", 0.0665, 0.25, 0.5887], ["Sn", "4c", 0.269, 0.25, 0.5829], ["Sn", "4c", 0.3982, 0.25, 0.5842]], "relaxed_in": "r²SCAN", "starting_structure": "a measured one from the Crystallography Open Database"}, "ground_state": {"method": "r²SCAN", "program": "dft", "energy_above_hull_meV_per_atom": 0, "magnetic_order": "none"}, "notes_on_the_results": {"notes": ["The parameters are for atoms at rest. Velocities are for the γ ray of 77.3 keV. The splitting has the sign of eQVzz, for the ground level's tabulated quadrupole moment Q of +547 mb (Stone, IAEA, INDC(NDS)-0833, 2021). A site's number counts its element's sites in the structure's order.", "At Au1 the isomer shift comes out as +3.73 mm/s.", "At Au2 the isomer shift comes out as +3.74 mm/s.", "At Au3 the isomer shift comes out as +3.32 mm/s.", "By Löwdin's projections in the DFT code, Au1's d orbitals hold 9.66 electrons, and dxy + dx²−y² − (dxz + dyz)/2 − dz² is −0.05, with z along the axis of Vzz; Au2's d orbitals hold 9.67 electrons, and dxy + dx²−y² − (dxz + dyz)/2 − dz² is −0.05, with z along the axis of Vzz; Au3's d orbitals hold 9.64 electrons, and dxy + dx²−y² − (dxz + dyz)/2 − dz² is −0.03, with z along the axis of Vzz. These counts move charge from anions to cations, so they compare only between sites with like neighbours, and to about 0.03 electron. A positive imbalance makes Vzz more positive, but uneven p orbitals, which aren't counted, often outweigh it.", "The isomer shift is against a source in Pt, from the density at the nucleus by a straight line that is fitted to the measured shifts of 12 sites. It misses those by nearly a fifth of their range, so the shift isn't given as a value."]}, "run_times": {"this_property": ["r²SCAN single point with electric field gradients (36 atoms, 120 k-points): 80 s on 16 vCPUs (Intel Xeon).", "r²SCAN single point with electric field gradients on a coarser k-mesh as a check (36 atoms, 56 k-points): 4.0 min on 4 vCPUs (Intel Xeon).", "r²SCAN single point (36 atoms, 100 k-points): 77 s on 16 vCPUs (AMD EPYC).", "Together these used 58 vCPU-minutes."]}}